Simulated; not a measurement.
{"formula": "CrF5", "space_group": "C2/c", "property": "magnetic ground state among collinear orders", "method": {"name": "r²SCAN+U+rVV10 (U = 1 eV on Cr)", "program": "dft", "known_error": "On oxides and halides with a U in our tests, it told rightly whether a magnet has a net moment or is an antiferromagnet in 158 of 184, missed measured ordered moments by 0.3 μB on average, and gave an order to 10 of 11 that really have none. Its competing phases and elements may have used any of our builds. Put on one zero, their energies agreed within 0.13 meV per atom in nine of ten, but about one magnetic run in fifty ended in another state."}, "notes": ["The moments are spins alone, and a site's is that within a sphere whose radius is about 0.4 of its atom's shortest bond.", "In our tests on five chlorides and bromides, the gap in r²SCAN with a U was up to 1.5 eV too narrow. We have tested no fluoride, whose gap may be several eV too narrow."], "caution": "Some of these results are doubtful; see the notes after them.", "values": {"magnetic_order": "ferromagnetic", "kind_of_order_is_decided_in_this_method": false, "net_moment_μB_per_formula_unit": 1.0, "magnetisation_T": 0.16, "site_moments_μB": {"Cr": 0.85}, "list_of_orders": [{"order": "parallel spins", "energy_meV_per_magnetic_atom": 0}, {"order": "spins opposed in none of the Cr–Cr pairs at 3.51 Å, none at 4.85 Å and half at 5.14 Å", "energy_meV_per_magnetic_atom": 0.5}, {"order": "spins opposed in none of the Cr–Cr pairs at 3.51 Å, none at 4.85 Å and all at 5.14 Å", "energy_meV_per_magnetic_atom": 1.1}, {"order": "spins opposed in half of the Cr–Cr pairs at 3.51 Å, half at 4.85 Å and none at 5.14 Å", "energy_meV_per_magnetic_atom": 1.3}, {"order": "spins opposed in all of the Cr–Cr pairs at 3.51 Å, all at 4.85 Å and none at 5.14 Å", "energy_meV_per_magnetic_atom": 2.4}]}, "structure": {"cell": {"a": 4.994, "b": 8.975, "c": 6.844, "beta": 109.12}, "sites": [["Cr", "4c", 0.25, 0.25, 0], ["F", "4e", 0, 0.6723, 0.25], ["F", "8f", 0.0254, 0.1551, 0.4561], ["F", "8f", 0.1781, 0.4, 0.1317]], "relaxed_in": "r²SCAN+U+rVV10 (U = 1 eV on Cr)", "starting_structure": "a calculated one from the Materials Project"}, "ground_state": {"method": "r²SCAN+U+rVV10", "program": "dft", "energy_above_hull_meV_per_atom": 57}, "notes_on_the_results": {"notes": ["By their coarse meshes of k-points, the list's energies can be several meV off.", "The crystal's relaxation began in space group P2_1/c with 24 atoms in the primitive cell, and ended within 0.03 Å of the higher symmetry of space group C2/c.", "The crystal lies 57 meV per atom above another structure of this formula, one from the Materials Project in space group Pbcm.", "The magnetic order is undecided, since the lowest states are too close to rank with confidence. One of them has opposed spins and no net moment, and the values are for another.", "This is the lowest state found from 22 collinear starts. The list's distances and energies, per Cr, are from rougher runs with fewer k-points, on the structure relaxed from parallel spins. With the two compared states relaxed and with the full k-points, the best other state of short period (spins opposed in none of the pairs at 3.51 Å, none at 4.85 Å and all at 5.14 Å) lies 1.0 meV per Cr higher. An order that turns over less often, as with two layers up and two down, or unevenly, as with one spin in four, lies closer to parallel spins, at +0.5 meV per Cr with the full k-points, but isn't counted as the best other state. The gap depends on the order: in r²SCAN+U+rVV10 and on the same k-points, another state, with opposed spins and no net moment, has a gap that is 0.08 eV wider. In the rougher runs, an opposed order at +2.2 meV per Cr has a gap in r²SCAN+U+rVV10 that is 0.22 eV wider than parallel spins'. The list leaves out further states, from +1.3 up.", "The electrons with a U may settle in several states, and this is the lowest that a search found in this cell."]}}